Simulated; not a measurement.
{"property": "charge levels of a point defect", "host": "wurtzite ZnO", "formula": "ZnO", "space_group": "P6_3mc", "defect": "a vacancy of O", "symbol": "v_O", "method": "The defects' values and the gaps are calculated by DFT, and not measured. The main ones are the hybrid HSE06's, with PBE0's and r²SCAN's beside them where those were obtained. The program is the DFT code, a plane-wave PAW code, at 420 eV, with one mean-value k-point in each supercell. In every functional the cell is held at r²SCAN's lattice, and the host's sites and the distances between them are r²SCAN's. At each charge r²SCAN relaxed many starts in the small cell (sites, bonds made or broken, spins and random moves), and the best of those in the main cell. HSE06 then relaxed the best few at the charges that might be stable, with further starts where a carrier might settle on one atom. PBE0, whose gap is wider, relaxed HSE06's lowest states again. Charged cells have Kumagai and Oba's correction (Phys. Rev. B 89, 195205), by our own code, with the static permittivity. Band edges are the perfect crystal's in the same functional, a hybrid's from a coarse mesh plus r²SCAN's change to a fine one, and they aren't shifted to the measured gap. As a check of the size, r²SCAN's lowest structures were relaxed again in the large cell. There is no spin–orbit coupling, dispersion term or vibrational energy. Each run's spin is collinear and fixed. Open shells with no net spin were tried only on dangling bonds in a covalent crystal, or where some moments had turned over by themselves. Holes on separate anions were mostly tried only with parallel spins, so their net spin is undecided.", "known_error": "Against 60 measured levels of pairs, most of them in Si and none a deep one in an oxide, this method's HSE06 missed by 0.09 eV on average and by at most 0.42, so close levels or spins may be in the wrong order, and 14 of the 60 came out metastable or at or beyond a band's edge. Against 18 measured binding energies HSE06 missed by 0.21 eV on average and by at most 0.74, nearly always binding too strongly. Other functionals' values weren't checked against measurements. Levels in wide-gap oxides and nitrides are probably less sure, since they move with the share of exact exchange. The large cell moved about 95% of r²SCAN's levels and bindings by 0.09 eV or less, though it tends to move a layered host's further. Searching 61 defects again, with three times the random moves, found a lower state in HSE06 for 5 of them, by 0.2 to 0.5 eV, and at 7 of 183 stable charges.", "definitions": "Each charge has the lowest sites, shape and spin that were found for it, so a level may join states on unlike sites. Levels are thermodynamic. Stable charges, structures and unlabelled values are HSE06's. A level at or just beyond an edge is of a localised state, and may lie inside the real gap, above all where HSE06's is too narrow. Another functional's values are for the same charges, from its own valence band, and may lie outside its own gap. They're left out where no such state was obtained in it, or its lowest isn't counted. A state isn't counted if a carrier has over 30% of its weight spread on the far half of the atoms, so shallow, hydrogen-like levels are missing, and such a donor or acceptor shows as charged across the gap. Nor is one in which the host breaks down at an extreme charge, by joining its anions with more holes than the parts bring or by further atoms leaving their sites, though most that have a milder charge's shape do count, as do most pairs with v_O at +2. Such states weren't searched in full. A state's energy is its cell's less the perfect cell's, with its electrons exchanged at the valence band's top and no reservoir for its atoms. Its nearest atoms are in Å from its middle. An atom's moment is the spin in its share of the cell, which can be a neighbour's dangling bond's. A small v is a vacancy.", "notes_with_values_in_HSE06_unless_they_name_another_method": [], "band_gap_eV": {"HSE06": 2.53, "PBE0": 3.21, "r2SCAN": 1.24}, "stable_charges_in_HSE06": [2, 0], "charge_transition_levels": [{"transition": "(+2/0)", "above_valence_band_eV": {"HSE06": 1.63, "PBE0": 2.0, "r2SCAN": 0.67, "r2SCAN_in_the_large_cell": 0.66}, "below_conduction_band_in_HSE06_eV": 0.9}], "levels_of_metastable_charges_between": [{"transition": "(+2/+1)", "above_valence_band_eV": {"HSE06": 1.9, "PBE0": 2.27, "r2SCAN": 0.96, "r2SCAN_in_the_large_cell": 0.95}, "below_conduction_band_in_HSE06_eV": 0.63}, {"transition": "(+1/0)", "above_valence_band_eV": {"HSE06": 1.36, "PBE0": 1.73, "r2SCAN": 0.39, "r2SCAN_in_the_large_cell": 0.38}, "below_conduction_band_in_HSE06_eV": 1.17}], "states": [{"method": "HSE06", "charge": 2, "stable_for_fermi_levels_eV": [0.0, 1.63], "net_spin_μB": 0, "structure": "A 4-fold site of O is empty.", "energy_eV": {"HSE06": 565.341}, "of_which_Kumagai_Oba_correction_eV": 0.62, "nearest_atoms": ["Zn 0.00 -2.31 0.76", "Zn 1.99 1.16 0.77", "Zn -2.00 1.16 0.77", "Zn 0.00 0.00 -2.52"]}, {"method": "HSE06", "charge": 1, "stable_for_fermi_levels_eV": null, "net_spin_μB": 1, "structure": "A 4-fold site of O is empty. Its largest moments, in μB, are 0.16 on Zn, 0.16 on Zn, 0.16 on Zn and 0.13 on Zn.", "energy_eV": {"HSE06": 567.237}, "of_which_Kumagai_Oba_correction_eV": 0.144}, {"method": "HSE06", "charge": 0, "stable_for_fermi_levels_eV": [1.63, 2.53], "net_spin_μB": 0, "structure": "A 4-fold site of O is empty.", "energy_eV": {"HSE06": 568.598}, "of_which_Kumagai_Oba_correction_eV": 0, "nearest_atoms": ["Zn 0.00 1.68 0.56", "Zn -1.46 -0.84 0.57", "Zn 1.46 -0.84 0.57", "Zn 0.00 0.00 -1.78"]}], "search": {"charges_tried": [-2, -1, 0, 1, 2], "r2SCAN_relaxations_in_the_small_cell": 201, "r2SCAN_relaxations_in_the_main_cell": 13, "HSE06_relaxations": 3}, "host_crystal": {"lattice": "relaxed in r²SCAN", "primitive_cell_Å": ["3.2351 0.0000 0.0000", "-1.6176 2.8017 0.0000", "0.0000 0.0000 5.2112"], "atoms_Å": ["Zn 0.0000 1.8678 5.2096", "Zn 1.6176 0.9339 2.6040", "O 0.0000 1.8678 1.9767", "O 1.6176 0.9339 4.5823"], "static_permittivity_in_r2SCAN_xx_yy_zz": [8.8, 8.8, 9.7], "supercells": {"small": {"atoms": 72, "nearest_image_Å": 10}, "main": {"atoms": 140, "nearest_image_Å": 12.4, "matrix": [[2, 4, -1], [1, -3, -1], [-4, -3, -1]], "k_point": [0.23, -0.23, 0.25]}, "large": {"atoms": 280, "nearest_image_Å": 16}}}, "run_times": ["search of many r²SCAN relaxations, four at a time, in the small cell, 5 runs (71 atoms): 282 to 931 s each on 16 vCPUs (AMD EPYC).", "r²SCAN relaxation, in the main cell, 14 runs: 40 to 190 s each on 8 vCPUs (AMD EPYC).", "HSE06 band edges, in the primitive cell (4 atoms): 8 s on 32 vCPUs (AMD EPYC).", "r²SCAN band edges, in the primitive cell, 2 runs (4 atoms): 5 to 10 s each on 32 vCPUs (AMD EPYC).", "HSE06 relaxation, in the main cell, 4 runs: 5 to 10 s each on one H100.", "r²SCAN relaxation, in the large cell: 57 s on 32 vCPUs (AMD EPYC).", "r²SCAN relaxation, in the large cell, 3 runs: 5 to 7 s each on one H100.", "PBE0 relaxation, in the main cell, 4 runs: 5 to 8 s each on one H100.", "PBE0 band edges, in the primitive cell (4 atoms): 7 s on 32 vCPUs (AMD EPYC)."]}